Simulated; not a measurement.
{"formula": "Sn3W(PO4)6", "space_group": "R3", "property": "refractive index and optical absorption", "method": {"name": "r²SCAN by independent particles, moved to HSE06's gap, without excitons, local fields, phonons or spin–orbit coupling", "program": "dft", "known_error": "In our tests on 54 crystals with direct gaps over 1.2 eV, it missed the refractive index measured below the gap by 3% on average, while Abbe numbers were about a quarter too high, and absorption near the edge was often only half the measured."}, "notes": ["If p, d or f levels of W form a band edge, spin–orbit coupling mixes them, which can brighten a weak or forbidden transition, though not one that parity forbids.", "The onsets share the error of HSE06's gap. In our tests on 35 oxides of early transition metals to which it gave over 4 eV, HSE06's gap was always wider than the measured one, mostly an edge of absorption, by 1.0 eV on average.", "Coordinates of k are in the reciprocal axes of the conventional cell.", "The remaining notes are on the crystal's structure and ground state.", "In a wide-gap oxide of Ti, V, Nb, Ta, Mo or W, the gap in r²SCAN is typically 0 to 15% below the measured edge of absorption, by our tests.", "With spin–orbit coupling a gap in r²SCAN is usually too narrow, so it needn't be nearer the real one than the gap without."], "caution": "Some of these results are doubtful; see the notes after them.", "structure": {"cell": {"a": 8.501, "c": 22.453}, "sites": [["Sn", "3a", 0, 0, 0], ["Sn", "3a", 0, 0, 0.2137], ["Sn", "3a", 0, 0, 0.5053], ["W", "3a", 0, 0, 0.7154], ["P", "9b", -0.0002, 0.2867, 0.6071], ["P", "9b", -0.0037, 0.7163, 0.109], ["O", "9b", -0.0048, 0.8177, 0.7645], ["O", "9b", 0.0059, 0.8085, 0.0507], ["O", "9b", 0.0722, 0.2209, 0.5569], ["O", "9b", 0.0875, 0.2263, 0.2647], ["O", "9b", 0.1878, 0.7441, 0.8271], ["O", "9b", 0.1775, 0.729, 0.1206], ["O", "9b", 0.128, 0.4875, 0.6158], ["O", "9b", 0.1526, 0.4826, 0.3321]], "relaxed_in": "r²SCAN", "starting_structure": "a calculated one from the Materials Project"}, "values": {"refractive_index_at_long_wavelengths": 1.71, "electronic_permittivity": 2.91, "refractive_index_at_589_nm": 1.74, "birefringence_at_long_wavelengths": 0.003, "birefringence_at_589_nm": 0.004, "abbe_number": 27, "onset_of_direct_absorption_at_1_per_μm_eV": 4.27, "onset_above_band_gap_eV": 0.06, "onset_of_direct_absorption_at_10_per_μm_eV": 4.52, "direct_absorption_at_589_nm_per_μm": 0, "efficiency_of_an_ideal_solar_cell_0.5_μm_thick_by_direct_absorption_percent": 0.0}, "ground_state": {"method": "r²SCAN", "program": "dft", "energy_above_hull_meV_per_atom": 5, "magnetic_order": "none"}, "notes_on_the_results": {"notes": ["Every transition is moved up by 1.07 eV, which makes the least direct gap 4.22 eV, as in HSE06. That is also its band gap, to within 0.02 eV.", "The transition across r²SCAN's least direct gap, at a point near k = (0, 0, 0.44), is forbidden or nearly so: its Kane energy 2|p|²/m is under 0.01 eV. No transition at that point up to 3.0 eV higher has a mean Kane energy of 1 eV.", "The polarisations' onsets lie close together: their spread, from where one reaches 1 per μm to where all do, is 0.02 eV.", "Up to 11 eV, the mean ε₂, smoothed by 0.1 eV, has 6 peaks, of which the lowest in energy and the most prominent are 3.8 at 5.1 eV, 1.2 at 7.0 eV, 1.1 at 8.3 eV and 1.6 at 10.3 eV.", "Spin–orbit coupling, which is left out, narrows the least direct gap by 0.11 eV, and may move the onsets by as much.", "The remaining notes are on the crystal's structure and ground state.", "The crystal's relaxation moved far from the starting structure."]}, "run_times": {"this_property": ["HSE06 single point with band energies (34 atoms, 16 k-points, bands at 3 k-points): 77 s on 16 vCPUs (Intel Xeon).", "r²SCAN single point with independent-particle optics (34 atoms, 50 k-points, 221 bands, k·p interpolation between the k-points): 24 s on 16 vCPUs (AMD EPYC).", "r²SCAN single point with independent-particle optics (34 atoms, 50 k-points, 1 k-point for the optics, 58 empty bands): 13 s on 16 vCPUs (AMD EPYC).", "Together these used 30 vCPU-minutes."]}}